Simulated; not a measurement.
{"formula": "NbCoRu2", "space_group": "P4/mmm", "property": "electric field gradients and quadrupole couplings", "method": {"name": "r²SCAN", "program": "dft", "known_error": "In our tests on 74 crystals, none a known magnet or with a U, 83 quadrupole couplings lay typically 10% from the measured ones, but small ones can be far off, and in four salts with nearly degenerate d orbitals Fe's Mössbauer splittings were mostly 1.6 to 3 times too large."}, "notes": ["The gradients are for atoms at rest. Vzz is the tensor's principal value of largest size. A coupling is the size of eQVzz/h, for the isotope's tabulated quadrupole moment Q (Stone, IAEA, INDC(NDS)-0833, 2021).", "The remaining notes are on the crystal's structure and ground state.", "r²SCAN puts the magnetic metals Cr, Fe and Co too low in energy beside many of their compounds, so one that has been made can seem unstable, most of all where that element is among its competing phases.", "r²SCAN can give a metal moments that are too large, or that the real one lacks, and can choose the wrong order."], "caution": "Some of these results are doubtful; see the notes after them.", "values": {"sites": {"Nb": {"Vzz_1e21_V_per_m2": -0.39, "asymmetry": 0.06, "Vzz_axis": "along c", "isotope": "93Nb", "quadrupole_coupling_size_MHz": 2.99, "highest_NQR_line_MHz": 0.498}, "Co": {"Vzz_1e21_V_per_m2": 3.26, "asymmetry": 0.24, "isotope": "59Co", "quadrupole_coupling_size_MHz": 33.1, "highest_NQR_line_MHz": 7.06}, "Ru": {"Vzz_1e21_V_per_m2": 2.51, "asymmetry": 0.47, "isotope": "101Ru", "quadrupole_coupling_size_MHz": 27.9, "highest_NQR_line_MHz": 8.05}}}, "structure": {"cell": {"a": 3.842, "c": 3.739}, "sites": [["Nb", "1a", 0, 0, 0], ["Co", "1c", 0.5, 0.5, 0], ["Ru", "2e", 0, 0.5, 0.5]], "relaxed_in": "r²SCAN", "starting_structure": "a calculated one from the Alexandria database"}, "ground_state": {"method": "r²SCAN", "program": "dft", "energy_above_hull_meV_per_atom": 82, "magnetic_order": "antiferromagnetic"}, "notes_on_the_results": {"notes": ["At Nb, a coarser mesh of k-points changes the gradient by 12%.", "By Löwdin's projections, Nb's d orbitals hold 4.27 electrons, and dxy + dx²−y² − (dxz + dyz)/2 − dz² is 0.00, with z along the axis of Vzz. These counts move charge from anions to cations, so they compare only between sites with like neighbours, and to about 0.03 electron. A positive imbalance makes Vzz more positive, but uneven p orbitals, which aren't counted, often outweigh it.", "At Co and Ru, a coarser mesh of k-points may change the gradient by up to a quarter, or by 0.04 × 10²¹ V/m² where it is small.", "The gradients are those of the magnetic state, whose order, uneven filling of the orbitals or slight distortion can give a site a gradient or an asymmetry that the structure's symmetry forbids. Where it makes a site's atoms differ, the largest is given. Vzz runs from −2.41 to +2.51 at Ru. An NQR line leaves out the hyperfine field of that order, which would split it.", "The remaining notes are on the crystal's structure and ground state.", "In its magnetic order, a distortion strains the crystal by up to 0.6%, which is averaged out in the structure that is given."]}, "run_times": {"this_property": ["r²SCAN single point with electric field gradients, 2 runs (8 atoms, spin-polarised): 71 s (1,716 k-points) and 2.2 min (3,564 k-points) on 16 vCPUs (Intel Xeon).", "r²SCAN single point (8 atoms, 800 k-points, spin-polarised): 26 s on 16 vCPUs (AMD EPYC).", "Together these used 62 vCPU-minutes."]}}